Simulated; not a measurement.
{"formula": "Ni2AuIn", "space_group": "Fm-3m", "property": "orbital make-up of the electronic states", "method": {"name": "r²SCAN, with Löwdin's projections of the states", "program": "our DFT code", "known_error": "In our tests on 61 crystals, our DFT code and VASP agreed within 0.05 eV on a centre and 1 point on a share nine times in ten, but another choice of orbitals often changes a share by 10 to 60% of itself, and typically moves a centre by 0.1 eV, or by 0.3 for an early metal's d and 0.7 for a metal's p."}, "notes": ["Our DFT code projects the states on free atoms' orbitals, made orthogonal by Löwdin's method, and our own script averages over energy, so counts and shares are approximate.", "A shell's centre is the mean energy of the middle 80% of its filled states, over all its element's atoms, and its marks are the means around their 10% and 90% points. Its count includes its share of the bonds, so a formally empty shell has one too.", "Energies are from the Fermi level, and states are counted down to −12 eV, or −17 for In 5s and In 5p. A shell may have gaps between its marks, so its centre is a mean and needn't be a level. Weight in a distant band can pull a mark far out, and the centre too.", "Densities of states are of both spins, and are converged to about 5%, except beside narrow peaks and in dips. Those at the Fermi level are averaged over about 0.1 eV, so beside a steep edge they take in its tail.", "The rest of the states lies in shells that aren't named, such as most elements' outer s, or in no orbital, as between the atoms. Most metals' empty p shells aren't projected on, so their neighbours' counts and shares take in part of that weight.", "These states are calculated without spin–orbit coupling, which would split Au 5d and In 5p."], "structure": {"cell": {"a": 6.122}, "sites": [["Ni", "8c", 0.25, 0.25, 0.25], ["Au", "4a", 0, 0, 0], ["In", "4b", 0.5, 0.5, 0.5]], "relaxed_in": "r²SCAN", "starting_structure": "a calculated one from the Alexandria database"}, "values": {"filled_shells": {"Ni 3d": {"electrons_per_atom": 9.0, "centre_eV": -1.39, "lower_mark_eV": -3.1, "upper_mark_eV": -0.6}, "Au 5d": {"electrons_per_atom": 9.6, "centre_eV": -5.06, "lower_mark_eV": -6.1, "upper_mark_eV": -2.4}, "In 5s": {"electrons_per_atom": 1.3, "centre_eV": -6.58, "lower_mark_eV": -9.1, "upper_mark_eV": -2.3}, "In 5p": {"electrons_per_atom": 2.5, "centre_eV": -3.95, "lower_mark_eV": -7.2, "upper_mark_eV": -1.2}}, "states_at_the_fermi_level_per_eV_per_atom": 0.55, "mean_states_per_eV_per_atom_in_ranges_from_the_fermi_level": {"−1.5 to 0 eV": 2.02, "−0.3 to 0 eV": 0.69, "0 to 0.3 eV": 0.49, "0 to 1.5 eV": 0.36}, "shares_at_the_fermi_level_percent": {"Ni 3d": 66, "In 5p": 16, "Au 5d": 5, "In 5s": 2, "the rest": 11}, "states_at_the_fermi_level_per_eV_per_atom_of_its_element": {"Ni 3d": 0.73, "Au 5d": 0.11, "In 5s": 0.051, "In 5p": 0.35}}, "ground_state": {"method": "r²SCAN", "program": "our DFT code", "energy_above_hull_meV_per_atom": 64, "magnetic_order": "none"}, "notes_on_the_results": {"notes": ["Within 1.5 eV of the Fermi level the density of states, per eV and atom and averaged over about 0.1 eV, is highest (4.30) at −1.45 eV. It stays above half of that from −1.73 to −1.12 eV, which reaches beyond those 1.5 eV. Within 1.5 eV of the Fermi level it is lowest (0.26) at the upper end of that range."]}, "run_times": {"this_property": ["Our DFT code, r²SCAN single point with density of states (4 atoms, 10×10×10 k-mesh, 19×19×19 k-mesh for the density of states): 11 s on 4 vCPUs (AMD EPYC)."]}}